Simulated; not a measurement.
{"formula": "Be5Te3Se2", "space_group": "I-4m2", "property": "large polarons", "method": {"name": "r²SCAN, by Fröhlich's model and Feynman's solution of it, from the band masses, the Born charges and the vibrations at Γ", "program": "dft", "known_error": "In our tests on six simple semiconductors and halides, the electrons' coupling lay within 20% of the value that follows from measurements in five (listed by Devreese, arXiv:cond-mat/0004497) and was half of it in CuCl (whose measured phonon we took from memory), and holes, edges of d or f bands and compounds of Pb, Bi or Po weren't tested."}, "notes": ["Spin–orbit coupling is left out. Where an edge is made of the levels of Te or Se, other than s levels, it can change that carrier's mass severalfold, and the other values change with the mass.", "Masses are in electron masses, at the polar phonons' energy from each band edge, and α is the Fröhlich coupling. The model leaves out short-range forces, which can trap a carrier whatever its α.", "Here k is in the reciprocal vectors of the cell that is given.", "The remaining notes are on the crystal's structure and ground state.", "The gap in r²SCAN is typically 20 to 30% too narrow, by our tests.", "With spin–orbit coupling a gap in r²SCAN is usually too narrow, so it needn't be nearer the real one than the gap without."], "values": {"electron_frohlich_coupling": 0.345, "electron_polaron_binding_meV": 22, "electron_polaron_mass_m_e": 0.48, "hole_frohlich_coupling": 0.356, "hole_polaron_binding_meV": 22, "hole_polaron_mass_m_e": 0.47, "mean_longitudinal_polar_phonon_meV": 62}, "structure": {"cell": {"a": 3.871, "c": 27.197}, "sites": [["Be", "2a", 0, 0, 0], ["Be", "4e", 0, 0, 0.1968], ["Be", "4e", 0, 0, 0.4098], ["Te", "2c", 0, 0.5, 0.25], ["Te", "4f", 0, 0.5, 0.6437], ["Se", "4f", 0, 0.5, 0.0451]], "relaxed_in": "r²SCAN", "starting_structure": "a calculated one, made by putting other elements into a structure from the Materials Project or the Crystallography Open Database and relaxing it with the learned potential PET-OMat"}, "ground_state": {"method": "r²SCAN", "program": "dft", "energy_above_hull_meV_per_atom": 34, "magnetic_order": "none"}, "notes_on_the_results": {"notes": ["ε∞ is 6.42 and ε₀ is 8.12, and 1/ε∞ − 1/ε₀, as a mean over directions, is 0.0326. The longitudinal polar modes that screen most lie between 52 and 65 meV.", "Electrons, at the zone-boundary point k = (0, 0, 1): the conductivity mass is 0.44, and α uses ⟨√m⟩² = 0.52. Summed over the polar modes, α is 0.34, and with a mean phonon of 63 meV the length √(ħ/2mω) is 10.8 Å. The polaron is bound by 21.7 meV, and its mass is 0.48. With the band's anisotropy, the coupling adds to the polaron's mass, to first order, as α = 0.44 would in a round band. By direction and band, the masses run from about 0.29 to 4.7 or more, so one mass stands for them only roughly. Another valley at the zone-boundary point k = (0.5, 0.5, 0), 0.10 eV further from the gap, is left out. At Γ the conduction bands are within 0.05 eV of this edge, which a parabola with that conductivity mass wouldn't be, so the electrons' values are rough.", "Holes, at Γ: the conductivity mass is 0.44, and α uses ⟨√m⟩² = 0.54, over 2 bands. Summed over the polar modes, α is 0.36, and with a mean phonon of 62 meV the length √(ħ/2mω) is 10.6 Å. The polaron is bound by 22.3 meV, and its mass is 0.47. With the band's anisotropy, the coupling adds to the polaron's mass, to first order, as α = 0.43 would in a round band. By direction and band, the masses run from about 0.15 to 4.0 or more, so one mass stands for them only roughly.", "Each band within 0.12 eV of an edge is calculated out to 0.4 Å⁻¹ from it, and interpolated smoothly between the calculated directions. The conductivity mass is from the carriers' mean squared speed in those bands, by Boltzmann's weights. Their kT is set to two fifths of the phonons' energy, so that a parabolic band's current would be carried at that energy.", "For the coupling and the range of masses, a band is taken as a parabola in each direction, which understates α and the polaron's mass where it flattens further out. Where it doesn't reach the phonons' energy, the parabola is fitted where it comes nearest to that, and is rough. In the coupling, a split-off band counts by its Boltzmann factor at 300 K, or is left out if it's over 0.04 eV away and flat in some direction. A polaron's mass is the conductivity mass times the factor that Feynman's whole solution gives for the ellipsoid that best fits its band."]}, "run_times": {"this_property": ["r²SCAN DFPT Γ-point phonons, permittivity and Born charges with their ground state (10 atoms, 81 k-points, further k-points of its own for the field's response): 34 s on 16 vCPUs (AMD EPYC).", "r²SCAN single point with band energies, 6 runs (10 atoms, 49 k-points): from 8 s (bands at 4 k-points) to 48 s (bands at 169 k-points) on 4 vCPUs, summing to 1.7 min.", "Together these used 16 vCPU-minutes."]}}